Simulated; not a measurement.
{"formula": "InAl3P4", "space_group": "P-43m", "property": "point defect", "of": {"defect": "Al vacancy"}, "method": {"name": "r²SCAN supercell at one k-point, searched from several starting structures in PBEsol, corrected for its size, and set against HSE06's band edges, with the energies of the states that are stable or nearly so from a larger supercell of 96 atoms", "program": "VASP 6.6.1, with our DFT code for the band edges and the permittivity, and pydefect 0.10.1 for the correction", "known_error": "This sort of defect wasn't checked systematically, but donors' levels deeper than 0.1 eV were 0.4 eV from measured ones on average, and anion vacancies' 0.6 eV; formation energies were 0.5 eV off for Schottky and Frenkel pairs, nearly all in halides, and a like calculation of neutral oxygen vacancies was 0.8 eV off; those tests had no larger supercell."}, "notes": ["At a charge of −1 or above, the vacancy's holes can bond the anions around it in many ways. So further starting structures brought those anions together, or moved one towards the empty site. The most promising new structures, if any, were also relaxed in r²SCAN, and count where it finds them clearly lower. A still lower one isn't ruled out.", "The remaining notes are on the crystal's structure and ground state.", "The gap in r²SCAN is typically 20 to 30% too narrow, by our tests."], "caution": "Some of these results are doubtful; see the notes after them.", "structure": {"cell": {"a": 5.58}, "sites": [["In", "1a", 0, 0, 0], ["Al", "3c", 0, 0.5, 0.5], ["P", "4e", 0.261, 0.261, 0.261]], "relaxed_in": "r²SCAN", "starting_structure": "an ordered model of a disordered alloy, made by putting other elements into a structure from the Materials Project or the Crystallography Open Database and relaxing it with the learned potential PET-OMat"}, "values": {"host_band_gap_eV": 2.41, "stable_charges": [3, 1, -1, -2, -3], "transition_levels": [{"charges": "+3/+1", "above_valence_band_eV": 0.58, "below_conduction_band_eV": 1.83}, {"charges": "+1/-1", "above_valence_band_eV": 1.23, "below_conduction_band_eV": 1.18}, {"charges": "-1/-2", "above_valence_band_eV": 1.35, "below_conduction_band_eV": 1.06}, {"charges": "-2/-3", "above_valence_band_eV": 1.7, "below_conduction_band_eV": 0.71}], "formation_energy_with_fermi_level_at_valence_band_top_eV": {"+3": 1.11, "+2": 1.83, "+1": 2.27, "0": 3.84, "-1": 4.74, "-2": 6.09, "-3": 7.78}, "formation_energy_with_fermi_level_in_mid_gap_eV": 3.48, "growth_for_these_energies": {"favours_the_defect": "most", "chemical_potentials_from_elements_at_0_K_eV": {"Al": -1.49}, "in_equilibrium_with": ["the phases into which the crystal would decompose, in its place", "elemental P", "solid AlP from the Materials Project"]}, "opposite_growth": {"chemical_potentials_from_elements_at_0_K_eV": {"Al": -0.74}, "in_equilibrium_with": ["the phases into which the crystal would decompose, in its place", "elemental In", "solid AlP from the Materials Project", "solid InP from the Materials Project"], "adds_to_formation_energy_eV": 0.75}, "unpaired_electrons": {"+3": 0, "+1": 0, "-1": 2, "-2": 1, "-3": 0}, "capture_of_a_carrier": {"charge_before": -2, "captures": "hole", "zero_phonon_line_eV": 1.35, "relaxation_energy_eV": 0.11, "mean_phonon_energy_meV": null, "huang_rhys_factor": null, "classical_barrier_to_nonradiative_capture_eV": null, "emission_peak_if_radiative_eV": 1.24, "emission_width_at_300_K_eV": 0.18}}, "ground_state": {"method": "r²SCAN", "program": "our DFT code", "energy_above_hull_meV_per_atom": 12, "magnetic_order": "none"}, "notes_on_the_results": {"notes": ["Charges from +3 to −3 were calculated, in a supercell of 48 atoms whose images lie 9.7 Å apart. There, at one mean-value k-point, away from Γ, VASP relaxed 32 defect structures with PBEsol, and then, with r²SCAN, the best at each charge that the defect held. A relaxation stops, often at its first step in the second functional, once it is predicted to gain under 4 meV more in the first or 8 meV in the second, and that gain is counted. One that runs out of steps may have up to 50 meV left. The size correction (after Kumagai and Oba) uses a static permittivity of 10.2.", "Aligned by the mean electrostatic potential, HSE06's valence-band top lies 0.30 eV below r²SCAN's, and its conduction-band bottom 0.05 eV above r²SCAN's, whose gap is 2.06 eV with the supercell's settings. Unless it is said below, a deep level stays put while those edges move, so its depth changes by that edge's shift.", "With r²SCAN, VASP also relaxed the states that are stable or nearly so in a larger supercell, of 96 atoms whose images lie 13.7 Å apart, and corrected them likewise. That changed their energies by −0.02 eV at +3, +0.03 eV at +2, +0.05 eV at +1, +0.01 eV at 0, +0.02 eV at −1, −0.05 eV at −2 and −0.04 eV at −3. The results include those changes, while the structures, the relaxation that follows a capture and any other state's energy are the first cell's. Counting from the valence-band top, the first cell alone gave (+3/+1) at 0.55 eV; (+1/−1) at 1.25 eV; (−1/−2) at 1.42 eV; (−2/−3) at 1.69 eV.", "The level (+3/+1) takes more than one electron at once (negative U), and there the charge +2 lies 0.13 eV higher. The level (+1/−1) takes more than one electron at once (negative U), and there the charge 0 lies 0.34 eV higher.", "At a charge of −3, its 4 nearest P (at first 2.38 Å away) move about 0.1 Å inwards. At a charge of −2, with one unpaired electron and 74% of the atoms' spin on four P, its 4 nearest P (at first 2.38 Å away) move about 0.05 Å inwards. At a charge of −1, with two unpaired electrons and 75% of the atoms' spin on four P, its 4 nearest P (at first 2.38 Å away) move about 0.05 Å inwards. At a charge of +1, one P atom nearby moves 2.5 Å, into the empty site, and then has 3 P at 2.25 to 2.30 Å. At a charge of +3, one P atom nearby moves 2.4 Å, into the empty site, and then has 3 P at 2.25 to 2.29 Å.", "These energies put the crystal 12 meV per atom above its competing phases of other formulas, which is within the functional's error, so it is taken as level with them, which narrows the chemical potentials' range or fixes them.", "At a charge of −2 the defect can capture a hole from the valence-band top, which frees 1.35 eV. The atoms then move, by 2.0 amu^½ Å in mass-weighted distance, and give 0.11 eV to phonons, so the emission peaks at 1.24 eV. Of that relaxation, 0.05 eV is the correction for the cell's size, mostly for the ions' polarisation beyond it. The motion and its forces are only those within the cell. They relax too little within the cell for the phonons' energy to be told from noise, but by a classical estimate the band is 0.18 eV wide at half its height at 300 K. As it came, that energy is 33 meV, for a Huang–Rhys factor of 3.4, which is only for information. The two states' parabolas cross 3.5 eV up, which is the classical barrier to capture without light. Any error in HSE06's gap passes into these energies. With so little relaxation the barrier can't be told from noise either. In our tests in GaN, this method's emission peaks were 0.15 to 0.9 eV too low.", "The size correction reaches 2.2 eV in the first supercell, so the energy at a charge of −3 is less sure. Each charge's spin was chosen at a k-point that splits degenerate levels, and in PBEsol unless another came close there, so a higher one may be the true one. At a charge of +1 and +3 it has in effect become P on Al's site beside a vacancy of P. No barrier to that change was calculated, so a plain vacancy may persist, with other levels. Only the nearest neighbours are listed, so longer bonds may be left out. HSE06 often makes so wide a gap too narrow, by a few tenths of an eV or, in the widest, by over 2 eV, so levels may lie further from one edge or both than is given, and one just inside the true gap may be missed. The edges' error also passes into the formation energies of charged states, and of those with a shallow or localised carrier.", "The charge −1 is stable by only 0.08 eV, which is within this method's error, so it may not be stable at all."]}, "run_times": {"this_property": ["Our DFT code, r²SCAN single point (8 atoms, 54 k-points): 6 s on 4 vCPUs (AMD EPYC).", "Our DFT code, HSE06 single point (8 atoms, 54 k-points): 10 s on 16 vCPUs (AMD EPYC).", "Our DFT code, r²SCAN single point with band energies (8 atoms, 108 k-points, bands at 4 k-points): 5 s on 4 vCPUs (AMD EPYC).", "Our DFT code, r²SCAN DFPT Γ-point phonons, permittivity and Born charges with their ground state (8 atoms, 5×5×5 k-mesh, further k-points of its own for the field's response): 13 s on 16 vCPUs (AMD EPYC).", "pydefect, finite-size charge corrections, 45 runs: 2 to 4 s each on 4 vCPUs, summing to 1.8 min.", "Its runs, timed or not, include those on the perfect crystal, and any on an element, but not those behind its hull of competing phases."]}}